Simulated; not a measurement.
{"material": "amorphous SiO₂/largely crystalline HfO₂ with an oxide layer of 75% Lu and 25% Rb", "family": "dipole layers between amorphous silica and largely crystalline hafnia", "design": {"dopant": "Rb", "codopant": "Lu", "share": 75}, "added_cations_1e14_per_cm2": {"Lu": 5.44, "Rb": 1.81}, "method": "Learned potentials made this structure. NEP89 quenched the two films, and PET-MAD relaxed them, and then, with every mass set to 25 u, melted the middle of the stack at 5000 K, held it at 3200 K for 4.5 ps, cooled it to 1400 K in 9 ps and then to 100 K, and relaxed it. r²SCAN at 500 eV (PAW, Γ point, dipole correction) then relaxed it for up to 12 steps, towards 0.12 eV/Å. Atoms tagged 0 stayed where the potentials put them, and those tagged 2 moved as one body. The undoped stacks' and crystalline oxides' values were calculated beforehand in the DFT code, with the same PAW files. A threshold shift is the vacuum step of a blank, which is the same stack with a layer of HfO₂, less this stack's.", "check_against_measurements": "This method missed its check: for six elements, differences between mean shifts were 0.32 V off, where 0.25 was allowed and predicting no change gives 0.44. That supports a large change's direction, and not its size. The other quantities are unchecked. No measured shift was compared for Lu. No measured shift was compared for Rb.", "limits": "There is no silicon channel, gate metal or fixed charge, and the layer was put at the interface by hand. The potentials have no explicit long-range electrostatics. PET-MAD's energies favour large dipoles more than r²SCAN's do, so it probably exaggerates differences between layers. The slab's free faces can set its gap. The melt's height is fixed by an assumed volume for each oxide, which the added thickness mostly repeats.", "note": "This is one small glass. Its step scatters from glass to glass by 0.6 to 1.2 V, depending on the layer, so only the mean of many is a prediction. A state's shares are as the DFT code divides it among the atoms, and another division would give other shares.", "zero_of_the_shifts": "The blank only adds HfO₂ to HfO₂, which should shift nothing, yet its vacuum step lies 0.26 ± 0.05 V from that of the stack with no layer, for an unknown cause. So the zero of these shifts is unsure by about that much, and those from the blank were mostly more negative than the measured ones.", "threshold_shift_of_all_cells_V": {"mean": -0.663, "standard_error": 0.092, "cells": 127, "mean_from_the_stack_with_no_layer": -0.401}, "r2SCAN": {"vacuum_step_hafnia_less_silica_eV": -0.832, "slab_gap_eV": 3.966, "highest_filled_state_shares": {"O": 0.91, "Si": 0.01, "Hf": 0.02, "Lu": 0.06, "Rb": 0.0}, "lowest_empty_state_shares": {"O": 0.53, "Si": 0.01, "Hf": 0.25, "Lu": 0.15, "Rb": 0.06}, "threshold_shift_V": -0.119, "largest_force_left_eV_per_angstrom": 0.74, "dopants": {"Lu": {"effective_coordination_number": 4.93, "oxygen_bond_angstrom": 2.182, "share_of_its_oxygens_on_Si": 0.32, "share_of_its_oxygens_on_Hf": 0.72}, "Rb": {"effective_coordination_number": 5.94, "oxygen_bond_angstrom": 2.996, "share_of_its_oxygens_on_Si": 0.62, "share_of_its_oxygens_on_Hf": 0.46}}, "Si_O_Si_bridges": 44, "oxygens_on_one_Si": 8, "O_O_bonds": 0}, "structure_from_the_learned_potentials": {"cell_angstrom": [10.5, 10.5, 29.0], "elements": "O O O O Si O O Si O O O Si O O Si O O Si O O O O O O O O O O Si O Si O Si O O Si O Si O O O O Si O Si O O Si O O Si Si Si O O Si O O O O O Si Si O Si Si O Si Si Si O O O O O O O O O O Hf Hf Hf Hf Hf O Hf O O Hf Hf O O O O O O O O Hf O O O Hf Hf O Hf O O Hf Hf O Hf O O Hf O O O O O O Hf O O Hf Hf Hf O O Hf Hf Hf O Hf O O O O O O O O O O O Lu O Lu Lu Lu O Rb O O O O Lu Rb O O Lu", "tags": "010000101011000010001100101101100111011101101010101010001111111000110110212121212221211122121222221122121221111222212111122112112111222211111221111111111111111111", "positions_angstrom": [[1.927, 1.31, 7.594], [8.655, 7.077, 13.689], [3.949, 4.829, 5.823], [0.362, 1.265, 5.473], [1.901, 1.433, 5.961], [4.692, 8.739, 5.339], [8.708, 4.468, 14.072], [2.369, 4.428, 5.953], [1.682, 1.371, 12.207], [0.579, 6.617, 7.396], [0.425, 6.564, 11.529], [5.617, 5.18, 11.71], [9.398, 4.539, 7.174], [5.057, 4.369, 8.023], [8.849, 8.543, 6.018], [2.846, 0.21, 5.446], [0.411, 8.072, 9.417], [0.757, 1.27, 8.71], [10.086, 7.746, 5.297], [2.122, 8.178, 5.818], [7.369, 2.183, 14.13], [8.79, 5.082, 11.674], [7.41, 8.107, 5.386], [7.438, 3.297, 8.399], [5.298, 2.607, 9.854], [5.612, 6.641, 6.632], [4.742, 7.882, 9.434], [0.276, 9.124, 11.787], [5.364, 5.053, 6.592], [0.481, 3.624, 12.175], [4.33, 2.669, 11.149], [6.166, 9.104, 7.457], [8.04, 3.655, 6.922], [2.884, 3.302, 10.924], [0.019, 5.022, 9.49], [9.295, 8.188, 9.134], [9.86, 1.13, 7.906], [9.973, 10.272, 10.837], [4.263, 1.14, 11.64], [0.802, 2.501, 9.752], [2.357, 2.89, 5.399], [9.548, 0.828, 11.948], [8.223, 5.674, 13.1], [6.804, 4.389, 6.111], [1.407, 2.681, 11.279], [1.598, 4.3, 7.408], [4.858, 8.998, 11.825], [5.981, 8.136, 6.149], [6.642, 0.409, 12.17], [1.528, 5.65, 5.198], [5.352, 10.474, 11.296], [9.491, 1.085, 6.318], [6.083, 3.807, 9.131], [8.904, 10.156, 5.867], [3.611, 9.394, 7.644], [0.962, 7.053, 5.879], [5.005, 3.741, 12.207], [8.817, 9.521, 9.963], [8.728, 6.877, 9.893], [0.691, 0.066, 9.785], [6.332, 4.938, 10.271], [6.702, 0.685, 13.833], [4.187, 7.787, 10.955], [8.875, 8.168, 7.592], [4.966, 9.235, 8.536], [0.256, 5.11, 7.912], [4.484, 6.329, 11.572], [9.748, 5.833, 10.647], [3.306, 9.262, 6.045], [1.022, 7.932, 10.91], [5.394, 10.345, 9.655], [8.444, 2.309, 6.098], [2.534, 6.497, 23.74], [2.775, 0.221, 20.016], [2.53, 1.248, 23.743], [5.317, 8.32, 15.432], [6.032, 8.937, 23.799], [0.092, 1.463, 14.77], [4.279, 1.287, 21.789], [8.999, 3.391, 16.523], [9.533, 5.126, 22.269], [4.282, 2.541, 23.373], [0.784, 7.789, 23.37], [7.636, 6.69, 19.582], [7.781, 7.79, 23.37], [0.601, 10.286, 17.913], [0.746, 6.72, 19.761], [6.063, 0.085, 20.118], [7.782, 1.29, 21.788], [0.783, 2.539, 23.371], [9.636, 4.256, 18.305], [2.533, 8.938, 23.802], [9.276, 10.324, 20.133], [0.784, 4.011, 21.982], [0.778, 1.289, 21.787], [2.533, 3.689, 23.8], [9.531, 6.494, 23.741], [7.78, 6.54, 21.786], [2.53, 9.156, 13.726], [2.621, 9.752, 18.227], [6.031, 6.496, 23.74], [9.533, 3.685, 23.794], [2.514, 5.456, 19.984], [2.535, 10.376, 22.274], [9.33, 9.22, 18.088], [6.032, 1.248, 23.743], [6.032, 5.126, 22.27], [2.991, 5.205, 16.155], [9.576, 5.277, 20.122], [7.948, 1.2, 19.696], [4.415, 1.425, 19.696], [7.782, 9.263, 21.983], [6.032, 10.376, 22.273], [9.533, 8.934, 23.794], [6.033, 3.688, 23.797], [5.827, 4.064, 18.58], [4.28, 6.538, 21.784], [9.321, 2.456, 18.979], [5.959, 7.871, 19.863], [4.413, 0.347, 18.039], [6.032, 5.383, 20.188], [4.282, 4.011, 21.983], [4.282, 7.788, 23.371], [5.895, 3.272, 16.754], [4.146, 8.191, 17.934], [7.783, 2.541, 23.371], [7.333, 3.837, 15.553], [3.988, 9.684, 14.877], [4.282, 9.261, 21.984], [1.063, 3.159, 17.596], [2.496, 4.521, 17.958], [4.15, 6.975, 19.683], [9.534, 10.376, 22.271], [0.786, 9.262, 21.984], [2.533, 5.126, 22.27], [7.782, 4.012, 21.982], [7.883, 0.158, 17.896], [0.697, 5.675, 18.024], [9.533, 7.724, 19.449], [7.52, 7.913, 17.818], [2.596, 8.012, 10.942], [9.533, 1.244, 23.743], [0.781, 6.537, 21.786], [2.235, 8.037, 19.477], [9.562, 8.606, 16.24], [6.606, 5.653, 12.867], [7.714, 8.08, 15.326], [6.271, 2.534, 19.689], [10.369, 1.588, 16.891], [4.743, 6.464, 16.266], [9.517, 2.567, 13.273], [2.707, 10.21, 16.229], [0.735, 6.652, 14.81], [4.479, 5.633, 18.204], [7.719, 5.067, 18.258], [7.525, 10.013, 14.527], [5.13, 0.718, 14.327], [5.988, 9.376, 18.306], [3.294, 2.862, 14.595], [6.625, 5.727, 15.642], [3.846, 3.165, 18.778], [0.93, 10.458, 13.454]]}, "structure_after_r2SCAN": {"cell_angstrom": [10.5, 10.5, 29.0], "elements": "O O O O Si O O Si O O O Si O O Si O O Si O O O O O O O O O O Si O Si O Si O O Si O Si O O O O Si O Si O O Si O O Si Si Si O O Si O O O O O Si Si O Si Si O Si Si Si O O O O O O O O O O Hf Hf Hf Hf Hf O Hf O O Hf Hf O O O O O O O O Hf O O O Hf Hf O Hf O O Hf Hf O Hf O O Hf O O O O O O Hf O O Hf Hf Hf O O Hf Hf Hf O Hf O O O O O O O O O O O Lu O Lu Lu Lu O Rb O O O O Lu Rb O O Lu", "tags": "010000101011000010001100101101100111011101101010101010001111111000110110212121212221211122121222221122121221111222212111122112112111222211111221111111111111111111", "positions_angstrom": [[1.927, 1.31, 7.594], [8.958, 6.487, 13.734], [3.949, 4.829, 5.823], [0.362, 1.265, 5.473], [1.901, 1.433, 5.961], [4.692, 8.739, 5.339], [8.42, 3.88, 13.83], [2.369, 4.428, 5.953], [1.864, 0.969, 12.061], [0.579, 6.617, 7.396], [0.41, 6.45, 11.488], [5.668, 5.19, 11.658], [9.398, 4.539, 7.174], [5.057, 4.369, 8.023], [8.849, 8.543, 6.018], [2.846, 0.21, 5.446], [0.393, 7.984, 9.39], [0.757, 1.27, 8.71], [10.086, 7.746, 5.297], [2.122, 8.178, 5.818], [7.537, 1.553, 14.347], [8.87, 4.818, 11.563], [7.41, 8.107, 5.386], [7.438, 3.297, 8.399], [5.295, 2.6, 9.841], [5.612, 6.641, 6.632], [4.71, 7.849, 9.388], [0.307, 9.027, 11.757], [5.364, 5.053, 6.592], [0.619, 3.209, 12.492], [4.437, 2.625, 11.204], [6.166, 9.104, 7.457], [8.04, 3.655, 6.922], [2.931, 3.141, 11.119], [0.065, 4.939, 9.473], [9.274, 8.114, 9.134], [9.86, 1.13, 7.906], [9.999, 10.211, 10.807], [4.521, 1.131, 11.785], [0.878, 2.414, 9.848], [2.357, 2.89, 5.399], [9.521, 0.82, 11.802], [8.27, 5.264, 13.014], [6.804, 4.389, 6.111], [1.482, 2.41, 11.401], [1.598, 4.3, 7.408], [4.797, 8.922, 11.777], [5.981, 8.136, 6.149], [6.748, 0.027, 12.273], [1.528, 5.65, 5.198], [5.438, 10.353, 11.346], [9.491, 1.085, 6.318], [6.083, 3.796, 9.119], [8.904, 10.156, 5.867], [3.611, 9.394, 7.644], [0.962, 7.053, 5.879], [5.128, 3.744, 12.201], [8.818, 9.412, 9.997], [8.721, 6.762, 9.844], [0.672, -0.019, 9.694], [6.351, 4.954, 10.212], [6.847, 0.124, 13.942], [4.164, 7.722, 10.91], [8.875, 8.168, 7.592], [4.966, 9.235, 8.536], [0.256, 5.11, 7.912], [4.472, 6.273, 11.538], [9.736, 5.718, 10.601], [3.306, 9.262, 6.045], [0.997, 7.81, 10.863], [5.414, 10.308, 9.687], [8.444, 2.309, 6.098], [2.63, 5.42, 23.579], [2.9, -0.786, 19.89], [2.626, 0.171, 23.582], [5.527, 7.786, 15.804], [6.128, 7.86, 23.638], [0.391, 0.622, 14.649], [4.375, 0.21, 21.628], [9.443, 2.696, 16.095], [9.629, 4.049, 22.108], [4.378, 1.464, 23.212], [0.879, 6.712, 23.209], [7.745, 5.563, 19.413], [7.877, 6.713, 23.209], [0.655, 9.171, 18.007], [0.777, 5.663, 19.624], [6.12, -0.96, 19.985], [7.877, 0.213, 21.627], [0.878, 1.462, 23.21], [9.846, 3.152, 18.019], [2.629, 7.861, 23.641], [9.354, 9.311, 19.996], [0.88, 2.934, 21.821], [0.874, 0.212, 21.626], [2.628, 2.612, 23.639], [9.627, 5.417, 23.58], [7.875, 5.463, 21.625], [3.044, 8.656, 13.985], [2.6, 8.764, 18.208], [6.126, 5.42, 23.579], [9.628, 2.608, 23.633], [2.605, 4.442, 19.836], [2.63, 9.299, 22.113], [9.359, 8.201, 18.105], [6.128, 0.171, 23.582], [6.128, 4.049, 22.108], [3.096, 4.442, 16.06], [9.626, 4.178, 19.898], [8.038, 0.179, 19.504], [4.557, 0.388, 19.511], [7.878, 8.186, 21.822], [6.128, 9.3, 22.112], [9.629, 7.857, 23.633], [6.129, 2.611, 23.636], [5.854, 3.064, 18.372], [4.376, 5.461, 21.622], [9.395, 1.312, 18.538], [5.996, 6.731, 19.716], [4.518, -0.681, 17.809], [6.299, 4.189, 20.012], [4.378, 2.934, 21.822], [4.378, 6.711, 23.21], [5.79, 2.833, 16.378], [4.048, 7.219, 17.823], [7.878, 1.464, 23.21], [7.538, 3.39, 15.634], [4.213, 9.253, 15.398], [4.378, 8.184, 21.823], [1.266, 2.175, 17.531], [2.636, 3.612, 17.804], [4.117, 6.026, 19.595], [9.63, 9.299, 22.11], [0.882, 8.185, 21.823], [2.628, 4.049, 22.109], [7.878, 2.936, 21.82], [7.836, -0.961, 17.835], [0.822, 4.691, 17.857], [9.589, 6.681, 19.443], [7.655, 6.837, 17.785], [2.565, 7.922, 10.942], [9.628, 0.167, 23.582], [0.877, 5.46, 21.625], [2.232, 7.038, 19.467], [9.682, 7.778, 16.233], [6.719, 5.729, 12.724], [7.835, 7.431, 15.267], [6.386, 1.432, 19.301], [10.872, 0.441, 16.741], [4.852, 5.714, 16.229], [9.647, 2.017, 13.543], [2.467, 9.823, 16.337], [0.988, 5.95, 14.606], [4.59, 4.719, 18.132], [7.845, 3.939, 17.851], [7.651, 9.376, 14.482], [5.296, 0.135, 14.54], [6.059, 8.267, 18.184], [3.598, 2.369, 14.353], [6.807, 5.274, 15.511], [3.969, 2.168, 18.622], [1.493, 9.939, 13.361]]}, "run_times": ["melt and quench of 2 cells with the learned potential PET-MAD, 64 runs (162 atoms): 2,003 to 5,338 s each on 4 vCPUs (AMD EPYC, Intel Xeon).", "r²SCAN relaxation, 128 runs (162 atoms): 145 to 901 s each on 16 vCPUs (AMD EPYC, Intel Xeon).", "HSE06 single point, 4 runs (162 atoms): 586 to 920 s each on 16 vCPUs (AMD EPYC, Intel Xeon)."]}